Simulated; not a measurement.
{"formula": "Sc6CuAl3", "space_group": "P2_1/m", "property": "magnetic ground state among collinear orders", "method": {"name": "r²SCAN", "program": "dft", "known_error": "On metals with no moment on V to Ni or in an f shell in our tests, it told rightly whether a magnet has a net moment or is an antiferromagnet in 4 of 7, gave moments to 7 of 18 that have no magnetic order, and made weak magnets' moments several times too large. Its competing phases and elements may have used any of our builds. Put on one zero, their energies agreed within 0.13 meV per atom in nine of ten, but about one magnetic run in fifty ended in another state."}, "notes": ["The moments are spins alone, and a site's is that within a sphere whose radius is about 0.4 of its atom's shortest bond.", "A label such as Sc1 counts that element's sites, in the structure's order.", "The polarisation is averaged over about 0.1 eV."], "caution": "Some of these results are doubtful; see the notes after them.", "structure": {"cell": {"a": 8.289, "b": 4.818, "c": 10.614, "beta": 109.53}, "sites": [["Sc", "2e", 0.0365, 0.25, 0.4194], ["Sc", "2e", 0.264, 0.25, 0.0045], ["Sc", "2e", 0.361, 0.25, 0.3353], ["Sc", "2e", 0.3987, 0.25, 0.6334], ["Sc", "2e", 0.6533, 0.25, 0.1893], ["Sc", "2e", 0.8292, 0.25, 0.8374], ["Cu", "2e", 0.5404, 0.25, 0.8961], ["Al", "2e", 0.1048, 0.25, 0.7196], ["Al", "2e", 0.73, 0.25, 0.5313], ["Al", "2e", 0.9746, 0.25, 0.1277]], "relaxed_in": "r²SCAN", "starting_structure": "a calculated one from the Alexandria database"}, "values": {"magnetic_order": "ferromagnetic", "kind_of_order_is_decided_in_this_method": false, "net_moment_μB_per_formula_unit": 1.1, "magnetisation_T": 0.064, "site_moments_μB": {"Sc1": 0.14, "Sc3": 0.24, "Sc4": 0.13, "Sc5": 0.1, "Sc6": 0.04}, "spin_polarisation_at_fermi_level_percent": 10, "list_of_orders": [{"order": "spins opposed in none of the Sc3–Sc3 pairs at 7.99 Å and all at 8.24 Å", "energy_meV_per_magnetic_atom": -0.5}, {"order": "parallel spins", "energy_meV_per_magnetic_atom": 0}, {"order": "spins opposed in all of the Sc3–Sc3 pairs at 7.99 Å and none at 8.24 Å", "energy_meV_per_magnetic_atom": 1.3}, {"order": "spins opposed in all of the Sc3–Sc3 pairs at 7.99 Å and all at 8.24 Å", "energy_meV_per_magnetic_atom": 1.4}]}, "ground_state": {"method": "r²SCAN", "program": "dft", "energy_above_hull_meV_per_atom": 51}, "notes_on_the_results": {"notes": ["By their coarse meshes of k-points, the list's energies can be several meV off.", "The magnetic order is undecided, since the lowest states are too close to rank with confidence. One of them has opposed spins and no net moment, and the values are for another. DFT often gives a metal weak moments that the real one lacks, so this one's may not be real.", "No state is clearly lower than this one, of those found from ten collinear starts. The list's distances and energies, per magnetic atom, are from rougher runs with fewer k-points, on the structure relaxed from parallel spins. With the full k-points, and relaxed only where that promised a gain, the best other state lies 0.3 meV per magnetic atom higher. The list leaves out the state without moments, which lies at +4.8. One rougher run, whose opposed spins are slight within the atomic spheres, ended 3.2 meV per magnetic atom above parallel spins, and isn't counted among the other states. The atoms that count as magnetic here are half of the Sc."]}}